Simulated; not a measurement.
{"formula": "Mn2Al3", "space_group": "P4_132", "property": "pair of antisites", "of": {"defect": "Al and Mn on each other's sites", "charge": 0}, "method": {"name": "r²SCAN supercell, relaxed in a fixed cell", "program": "dft", "known_error": "It wasn't checked against measurement; in seven tests a larger cell changed it by up to 0.34 eV, and may change it by more where the two atoms aren't neighbours or leave their sites."}, "notes": ["Two nearby atoms of unlike elements, from among Al and Mn, were exchanged in an antiferromagnetic supercell of 80 atoms that repeats every 11.3 Å, and all atoms were relaxed in the fixed cell.", "The remaining notes are on the crystal's structure and ground state.", "r²SCAN can give a metal moments that are too large, or that the real one lacks, and can choose the wrong order."], "caution": "The crystal's structure or ground state is in some doubt; see the notes after the results.", "structure": {"cell": {"a": 6.538}, "sites": [["Mn", "8c", 0.0638, 0.0638, 0.0638], ["Al", "12d", 0.125, 0.2011, 0.4511]], "relaxed_in": "r²SCAN", "starting_structure": "a calculated one from the Materials Project"}, "values": {"energy_to_exchange_two_nearby_atoms_eV": 0.3}, "ground_state": {"method": "r²SCAN", "program": "dft", "energy_above_hull_meV_per_atom": 92, "magnetic_order": "antiferromagnetic"}, "notes_on_the_results": {"notes": ["The cheapest pair is Al–Mn (2.65 Å), whose exchange takes 0.30 eV.", "The mean distance to the atoms that were nearest to each site goes from 2.74 to 2.71 Å with Mn on Al's site (5 Mn and 7 Al, which end at 2.56 to 2.85 Å) and from 2.60 to 2.63 Å with Al on Mn's site (4 Mn and 4 Al, which end at 2.48 to 2.80 Å).", "The exchanged atoms' moments: Mn +3.1 μB, against +2.6 on its own site. Each is counted in a sphere whose size follows the atom's shortest bond, so part of a change can come from that. It has a net moment of 0.51 μB.", "A learned potential (PET-OMat) gave DFT its first guesses, and found no other low minimum by pushing the atoms around this pair, leaving aside any in which it goes back. Also relaxed: Al–Mn (2.73 Å), 0.01 eV higher; Al–Mn (2.70 Å), 0.02 eV higher; Al–Mn (2.71 Å), 0.04 eV higher; Al–Mn (2.77 Å), 0.07 eV higher; Al–Mn (2.75 Å), 0.11 eV higher; Al–Mn (2.69 Å), 0.12 eV higher; another Al–Mn (2.75 Å), 0.12 eV higher; another Al–Mn (2.71 Å), 0.13 eV higher; Al–Mn (2.81 Å), 0.14 eV higher; Al–Mn (2.79 Å), 0.15 eV higher; Al–Mn (2.67 Å), 0.18 eV higher; Al–Mn (2.68 Å), 0.20 eV higher; and 5 more. Part of that comparison is only on the relaxation's coarser k-points.", "The remaining notes are on the crystal's structure and ground state.", "In its magnetic order, a distortion strains the crystal by up to 0.9% and shifts atoms by up to 0.04 Å, which is averaged out in the structure that is given."]}, "run_times": {"this_property": ["The learned potential PET-OMat, relaxations of a supercell with an antisite pair (80 atoms, 18 defect positions): 43 s on 16 vCPUs (Intel Xeon).", "r²SCAN relaxation in a fixed cell, 24 runs (80 atoms, 16 k-points, spin-polarised): from 2.1 min to 5.2 min (both of those: 5 steps) on 16 vCPUs, summing to 61 min.", "r²SCAN single point, 30 runs (spin-polarised): from 19 s (40 atoms, 32 k-points) to 9.7 min (80 atoms, 5×5×5 k-mesh) on 16 vCPUs (AMD EPYC), summing to 1.8 h.", "Together these used 46 vCPU-hours.", "Its runs, timed or not, include those on the perfect crystal."]}}